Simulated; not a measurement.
{"formula": "Ru2Ge3", "space_group": "P-4c2", "property": "the gap and the moments in a hybrid functional", "method": {"name": "a hybrid functional, starting from the crystal as relaxed in r²SCAN", "program": "dft", "settings": {"hybrid": "r2SCAN0"}, "run_in": "r²SCAN0", "as_run": ["The DFT code calculated the crystal as relaxed in r²SCAN, with no atom moved, in r²SCAN0, which has 25% exact exchange at every range, with the rest of exchange and correlation from r²SCAN."], "in_general": "Bands and any moments are made self-consistent in the hybrid from the ground state's magnetic order, with atoms held and without spin–orbit coupling. The less a crystal screens, the more exact exchange it needs. In our tests against 125 nonmagnetic solids' measured gaps, HSE06 was mostly nearer where PBE0 gave under 5 eV, which averaged 0.5 too wide. PBE0 was nearer above. Beyond 6.5 eV both fell short. The DFT code gives the levels and the moments, and our own scripts find the band edges among them."}, "notes": ["The DFT code calculated the crystal as relaxed in r²SCAN, with no atom moved, in r²SCAN0, which has 25% exact exchange at every range, with the rest of exchange and correlation from r²SCAN."], "values": {"band_gap_by_r²SCAN0_in_eV": 1.5}, "structure": {"cell": {"a": 5.736, "c": 9.278}, "sites": [["Ru", "2a", 0, 0, 0.25], ["Ru", "2d", 0.5, 0.5, 0], ["Ru", "4i", 0, 0.5, 0.1233], ["Ge", "4e", 0.3265, 0.3265, 0.25], ["Ge", "8j", 0.1517, 0.2823, 0.9143]], "relaxed_in": "r²SCAN", "starting_structure": "a calculated one from the Materials Project"}, "notes_on_the_results": {"notes": ["Band gap (r²SCAN0): 1.50 eV, direct, at Γ. r²SCAN's own gap is 0.46 eV, and direct."]}, "run_times": {"this_calculation": ["r²SCAN0 single point (20 atoms, 75 k-points): 60 s on 16 vCPUs (AMD EPYC).", "r²SCAN0 single point with band energies (20 atoms, 75 k-points, bands at 4 k-points): 80 s on 16 vCPUs (AMD EPYC).", "Together these used 37 vCPU-minutes."]}}